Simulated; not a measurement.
{"formula": "Ba(OH)2·3H2O", "space_group": "Pnma", "property": "band gap under pressure", "method": {"name": "r²SCAN+rVV10, from cells of slightly less and more volume with the shape and atoms relaxed, at 0 K", "program": "dft", "known_error": "In our tests of r²SCAN on nine mostly stiff crystals without moments, the gap's dE/d ln V was on average 1.0 eV from the measured one and its dE/dP 7 meV per GPa, though a soft crystal's error per GPa can be many times that."}, "notes": ["Its molecules, chains or layers are only weakly bound to one another, so the modulus, and any slope per GPa, is rough.", "The remaining notes are on the crystal's structure and ground state.", "The gap in r²SCAN+rVV10 is typically 20 to 30% too narrow, by our tests."], "structure": {"cell": {"a": 7.527, "b": 11.192, "c": 5.876}, "sites": [["Ba", "4c", 0.0337, 0.25, 0.078], ["O", "4c", 0.3946, 0.25, 0.9733], ["O", "8d", 0.0586, 0.0784, 0.7561], ["O", "8d", 0.2273, 0.0971, 0.3673], ["H", "8d", 0.0391, 0.5225, 0.2592], ["H", "8d", 0.0482, 0.6801, 0.396], ["H", "8d", 0.1686, 0.0839, 0.5196], ["H", "8d", 0.1965, 0.525, 0.8348]], "relaxed_in": "r²SCAN+rVV10", "starting_structure": "a measured one from the Crystallography Open Database"}, "values": {"gap_slope_with_pressure_meV_per_GPa": 127, "gap_slope_with_log_volume_eV": -4.8, "least_direct_gap_slope_with_log_volume_eV": -4.8, "hydrostatic_bulk_modulus_GPa": 37.8}, "ground_state": {"method": "r²SCAN+rVV10", "program": "dft", "energy_above_hull_meV_per_atom": 0, "band_gap_eV": 5.48, "magnetic_order": "none"}, "notes_on_the_results": {"notes": ["With 2% less and more volume (steps of 0.02 in ln V), and the shape and atoms relaxed, the pressure changes by +0.80 and −0.72 GPa, which is a bulk modulus of 37.8 GPa. Each 1% of volume changes a by 0.23%, b by 0.39% and c by 0.37%.", "The r²SCAN+rVV10 gap changes by +97 meV when squeezed and by −95 meV when stretched, so dE/d ln V is −4.80 eV and dE/dP is 127.0 meV per GPa.", "The gap stays direct, so the least direct gap has nearly the same slope."]}, "run_times": {"this_property": ["r²SCAN+rVV10 relaxation in a fixed cell, 6 runs (56 atoms, 80 k-points): from 14 s (1 step) to 45 s (7 steps) on 16 vCPUs (AMD EPYC), summing to 2.8 min.", "r²SCAN+rVV10 single point with band energies, 3 runs (56 atoms, bands at 33 k-points): from 10 s to 15 s (both of those: 16 k-points) on 16 vCPUs (AMD EPYC), summing to 37 s.", "Together these used 54 vCPU-minutes."]}}